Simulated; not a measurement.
{"formula": "Mg2MnVO6", "space_group": "P1", "property": "electronic permittivity and Born charges", "method": {"name": "HSE06 perturbation theory, with the ions held, on the structure from r²SCAN+U (U = 1.7 eV on Mn and 1 eV on V), in its magnetic order", "program": "dft", "known_error": "In our tests of HSE06 on 15 magnetic insulators, beside four in which it gave no value or didn't finish, the electronic permittivity was typically 6% from the measured one, and no crystal's mean error was much over 10%, except in two compounds of Eu, whose values were 20 and 51% too high."}, "notes": ["The indices and the reflectance, at normal incidence, hold well below the gap and above the vibrations, and the polarisability is by Clausius and Mossotti's relation. A single permittivity is a mean over directions, and the single index and the reflectance follow from the mean electronic permittivity. The principal indices are listed lowest first, and the birefringence is their spread.", "Tensors have x along a and y in the plane of a and b, and a Born tensor is that of the atom at its site's listed position, with a row for each direction of the field. An element's sites are numbered in the structure's order.", "The structure's stability wasn't tested in HSE06.", "The remaining notes are on the crystal's structure and ground state.", "In our tests on oxides, the gap in r²SCAN with a U missed measured ones by 0.5 eV on average, and was about as often too wide as too narrow.", "r²SCAN+U can choose the wrong magnetic order, or give one to a crystal that really has none."], "caution": "Some of these results are doubtful; see the notes after them.", "values": {"electronic_permittivity": 5.63, "refractive_index": 2.37, "principal_refractive_indices": [2.305, 2.332, 2.476], "birefringence": 0.171, "reflectance_below_the_gap": 0.166, "electronic_polarisability_Å3_per_formula_unit": 14.4, "electronic_permittivity_tensor": [[5.54, 0.2, -0.22], [0.2, 5.77, -0.3], [-0.22, -0.3, 5.56]], "born_charges_e": [{"site": "Mg1", "mean": 2.12, "tensor": [[2.26, 0.44, 0.06], [-0.15, 2.49, 0.24], [-0.18, -0.08, 1.62]]}, {"site": "Mg2", "mean": 2.23, "tensor": [[2.24, -0.52, -0.08], [0.49, 2.05, -0.33], [0.08, 0.08, 2.41]]}, {"site": "Mn", "mean": 3.84, "tensor": [[4.2, 1.13, -0.15], [-0.51, 3.45, 0.34], [-0.29, 0.25, 3.88]]}, {"site": "V", "mean": 6.32, "tensor": [[6.7, -1.06, -0.33], [1.18, 6.54, 0.08], [-0.35, -0.06, 5.73]]}, {"site": "O1", "mean": -2.33, "tensor": [[-2.67, 0.63, 1.13], [0.58, -2.05, -0.6], [0.97, -0.37, -2.28]]}, {"site": "O2", "mean": -2.37, "tensor": [[-1.72, -0.65, 0.49], [-0.91, -3.6, 0.95], [0.61, 1.13, -1.79]]}, {"site": "O3", "mean": -2.49, "tensor": [[-1.86, -0.25, 0.2], [-0.57, -2.99, 1.22], [0.27, 1.26, -2.63]]}, {"site": "O4", "mean": -2.57, "tensor": [[-2.86, 1.32, 1.1], [1.03, -2.39, -0.84], [1.33, -1.24, -2.47]]}, {"site": "O5", "mean": -2.24, "tensor": [[-2.71, -0.58, -1.03], [-0.43, -1.91, -0.61], [-0.81, -0.53, -2.11]]}, {"site": "O6", "mean": -2.51, "tensor": [[-3.58, -0.47, -1.39], [-0.72, -1.6, -0.44], [-1.64, -0.43, -2.37]]}]}, "structure": {"cell": {"a": 4.976, "b": 5.048, "c": 5.34, "alpha": 61.93, "beta": 89.47, "gamma": 61.19}, "sites": [["Mg", "1a", 0, 0, 0], ["Mg", "1a", 0.4945, 0.0168, 0.481], ["Mn", "1a", 0.7825, 0.4374, 0.3543], ["V", "1a", 0.2833, 0.4253, 0.8536], ["O", "1a", 0.0752, 0.5157, 0.1649], ["O", "1a", 0.2091, 0.8578, 0.6983], ["O", "1a", 0.3985, 0.9539, 0.1469], ["O", "1a", 0.5623, 0.2689, 0.6623], ["O", "1a", 0.6871, 0.2479, 0.1703], ["O", "1a", 0.9304, 0.5189, 0.6602]], "relaxed_in": "r²SCAN+U (U = 1.7 eV on Mn and 1 eV on V)", "starting_structure": "a calculated one from the Alexandria database"}, "ground_state": {"method": "r²SCAN+U", "program": "dft", "energy_above_hull_meV_per_atom": 96, "magnetic_order": "ferromagnetic"}, "notes_on_the_results": {"notes": ["Where the gap without exact exchange is narrow or closed, as it is here, HSE06's electronic permittivity can be far off."]}, "run_times": {"this_property": ["HSE06 single point (10 atoms, 100 k-points, spin-polarised): 3.3 min on 16 vCPUs (Intel Xeon).", "HSE06 DFPT permittivity and Born charges with their ground state (10 atoms, 100 k-points, further k-points of its own for the field's response, spin-polarised): 8.1 min on 16 vCPUs (Intel Xeon).", "Together these used 3.0 vCPU-hours."]}}